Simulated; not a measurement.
{"fragment": "CH3C(CH2)CH3", "formula": "C4H8", "face": "Rh(111)", "about": "Part of a network of reactions for the thermal atomic layer deposition of Rh on itself. The slab was cut from the crystal at rev-vdW-DF2's lattice (a = 3.811 Å), and is 6.6 Å thick, with its lowest 50% of atoms held. In rev-vdW-DF2's tests of this slab with Cl, CO and an adatom, a finer k-mesh than the energies' moved an energy of adsorption by up to 0.01 eV (0.6%), a wider cell (where the site was the same) by 0.04 eV (2.1%), and more held layers by 0.06 eV (3.0%), where the percentages are of those energies' mean size. The clean slab has no moment in rev-vdW-DF2, but r²SCAN+rVV10 has a magnetic state that is 3 meV an atom lower, which isn't used.", "method": "Plane-wave PAW DFT. rev-vdW-DF2 made the structures and vibrations, from starts that learned potentials proposed, and r²SCAN+rVV10, optB88-vdW and RPBE are single points on those structures. optB88-vdW is close kin to rev-vdW-DF2, so their agreement shows little, and RPBE has no dispersion, so it binds large fragments too weakly. A star marks what is adsorbed. Each fragment is alone in its cell on a clean face, where a film that grows is crowded and rough. Energies are electronic, with no zero-point energy unless they say so. The slab is Rh64, with its lowest 32 atoms held, in a cell of 1.01 nm² by 22.5 Å, with a dipole correction. Its k-mesh is 2×2 shifted for structures and 3×3 shifted for energies, which are extrapolated from a Gaussian smearing of 0.2 eV. Each energy had a search for lower electronic states. rev-vdW-DF2's also tested for a magnet, and the other methods have spin only where it found one. Free molecules and solids were relaxed in rev-vdW-DF2 too, in cells and meshes of their own, and each method has one cutoff for them and the slab. Atoms count as bonded within 1.22 times the sum of their covalent radii plus 0.1 Å, and hollows of different stacking aren't told apart. Wavenumbers are with the slab held still, so by the reduced mass the stretch of a bond to one of its atoms is too low, by up to about half where that atom is much the lighter.", "search": "The learned potential PET-MAD relaxed 112 starts, which were made by docking it at random sites. It then tried 64 changes to the lowest. Another learned potential relaxed 144 more starts. DFT relaxed 3 of the proposed structures.", "known_errors": ["Against 9 binding energies of H, O and small molecules on Ru, Rh and Ir, derived from measurements, the mean absolute error was 0.33 eV (29% of the mean size) in rev-vdW-DF2, 0.49 (43%) in r²SCAN+rVV10, 0.33 (29%) in optB88-vdW and 0.29 (25%) in RPBE. In rev-vdW-DF2, all of them were too strong. RPBE's error is mostly that of NH₃ and two alkanes, which it binds too weakly or not at all. In rev-vdW-DF2, 7 differences between them of over 0.2 eV (0.61 on average) were 25% off, and 100% had the right sign. So rev-vdW-DF2 missed our pass mark (0.2 eV and 25%, with differences under 50% off and 85% right in sign). Trends between faces are barely tested. No measured case had a halogen, a precursor or a large ligand, or was on Mo or a compound.", "A random 75 early fragments were searched again, about three times as hard and from another seed. In rev-vdW-DF2 that found a state over 0.1 eV lower (3% of a mean formation energy) in 6 of them, by at most 0.8 eV. The larger ones among them had had about 50 to 65 starts on PET-MAD, where later ones have 112."], "adsorption_energy_eV": {"reaction": "CH3C(CH2)CH3(g) → CH3C(CH2)CH3*", "rev-vdW-DF2": -1.29, "r²SCAN+rVV10": -1.62, "optB88-vdW": -1.22, "RPBE": 0.04, "range": "1.66 eV, 159% of their mean size (0.40 eV without RPBE)", "signs": "differ, but only by RPBE's"}, "formation_energy_eV": {"reaction": "4 CH4(g) → CH3C(CH2)CH3* + 4 H2(g)", "rev-vdW-DF2": 2.0, "r²SCAN+rVV10": 2.08, "optB88-vdW": 2.05, "RPBE": 3.71, "range": "1.71 eV, 70% of their mean size (0.08 eV without RPBE)", "signs": "agree"}, "desorption": {"about": "Whole, by detailed balance with an ideal gas, assuming that every collision sticks with no barrier, on 15 sites a nm². It may react sooner. The adsorbate's atoms vibrate harmonically on a rigid slab, with imaginary modes and those under 50 cm⁻¹ raised to that, which understates the entropy of what is loosely bound.", "°C": [200, 300, 400], "rev-vdW-DF2_zero_point_change_on_adsorbing_eV": -0.04, "free_energy_of_adsorption_at_10_Pa_eV": {"rev-vdW-DF2": [-0.04, 0.22, 0.48], "r²SCAN+rVV10": [-0.38, -0.11, 0.15], "optB88-vdW": [0.02, 0.29, 0.55]}, "log10_rate_constant_per_s": {"rev-vdW-DF2": [3.6, 5.9, 7.6], "r²SCAN+rVV10": [0.0, 3.0, 5.1], "optB88-vdW": [4.3, 6.5, 8.1], "range": [4.3, 3.5, 3.0]}, "unbound_at_this_structure_or_too_weakly_bound_for_a_rate_in": ["RPBE"]}, "in_rev-vdW-DF2": {"bonded": "C to 3 Rh; C to 1 Rh", "bonds_to_the_slab_Å": {"C1–Rh(s)": [2.23, 2.42, 2.45], "C4–Rh(s)": [2.13]}, "own_bonds_Å": {"C1–C4": 1.45, "C4–C5": 1.51, "C4–C9": 1.51}, "bader_charge_e": -0.09, "bader_charges_e": {"C1": -0.22, "C4": -0.03, "C5": 0.02, "C9": 0.02}, "work_function_eV": {"clean": 5.43, "with_it": 4.58}, "d_band_centre_of_the_bonded_atoms_when_clean_eV": -1.77, "largest_move_of_a_slab_atom_Å": 0.16, "wavenumbers_cm-1": "61 70 117 200 210 247 263 297 379 431 457 673 766 910 945 965 999 1007 1038 1219 1234 1314 1338 1353 1387 1406 1408 1429 2703 2761 2868 2871 2922 2926 2971 2971", "poses_and_their_eV_above_it_on_the_structures_mesh": [["C to 3 Rh; C to 1 Rh", 0.0], ["C to 1 Rh (×2)", 0.03]], "structure_Å": "C1 0.00 0.00 1.82; H2 -0.97 0.50 2.07; H3 -0.06 -1.09 2.07; C4 1.19 0.69 2.29; C5 2.28 -0.14 2.93; H6 2.37 -1.14 2.47; H7 3.26 0.36 2.85; H8 2.06 -0.28 4.00; C9 1.03 2.05 2.92; H10 1.95 2.64 2.84; H11 0.21 2.63 2.45; H12 0.79 1.94 3.99; Rh(s) -0.07 -1.65 0.02; Rh(s) -1.45 0.74 0.03; Rh(s) 1.30 0.73 0.16"}, "run_times": ["a search for a fragment's poses with the learned potential PET-MAD (76 atoms): 402 s on 16 vCPUs (AMD EPYC).", "relaxations with a learned potential, and not DFT (76 atoms): 15 s on one shared H100.", "rev-vdW-DF2 relaxation of a slab, 4 runs (64 to 76 atoms): 27 to 116 s each on 16 vCPUs (AMD EPYC).", "rev-vdW-DF2 single point on a slab, with a search for lower electronic states, 4 runs (64 to 76 atoms): 21 to 400 s each on 16 vCPUs (AMD EPYC).", "r²SCAN+rVV10 single point on a slab, with a search for lower electronic states, 2 runs (64 to 76 atoms): 103 to 140 s each on 16 vCPUs (AMD EPYC).", "optB88-vdW single point on a slab, with a search for lower electronic states, 2 runs (64 to 76 atoms): 43 to 96 s each on 16 vCPUs (AMD EPYC, Intel Xeon).", "RPBE single point on a slab, with a search for lower electronic states, 2 runs (64 to 76 atoms): 26 to 44 s each on 16 vCPUs (AMD EPYC).", "rev-vdW-DF2 force constants of an adsorbate by finite differences in the DFT code, 2 runs (76 atoms): 602 to 637 s each on 16 vCPUs (AMD EPYC)."]}